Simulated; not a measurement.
{"formula": "Li2Sn", "space_group": "Cmcm", "property": "plasma frequency and Fermi velocity", "method": {"name": "r²SCAN", "program": "The DFT code and BoltzTraP2 26.3.1", "known_error": "In our tests on 28 metals, its plasma frequencies missed the measured ones by 13% in the median and were mostly too high, most of all in the magnets Fe and FeSn, at 1.7 and 2.6 times the measured."}, "notes": ["BoltzTraP2 interpolated the bands from 5544 irreducible k-points. The sums over the Fermi surface are at 300 K, without spin–orbit coupling. The plasma frequency is Drude's, unscreened. All electrons are taken to have one mean free path λ, which isn't calculated. Correlations that make electrons heavier are left out."], "values": {"plasma_frequency_eV": 3.93, "rms_fermi_velocity_1e5_m_per_s": 8.84, "resistivity_times_mean_free_path_1e-16_ohm_m2": 30.8, "lowest_plasma_frequency_eV": 0.96, "highest_plasma_frequency_eV": 5.78, "resistivity_times_mean_free_path_along_best_axis_1e-16_ohm_m2": 15.7, "resistivity_times_mean_free_path_along_worst_axis_1e-16_ohm_m2": 360}, "structure": {"cell": {"a": 9.019, "b": 5.079, "c": 4.884}, "sites": [["Li", "8g", 0.17, 0.1865, 0.25], ["Sn", "4c", 0, 0.6938, 0.25]], "relaxed_in": "r²SCAN", "starting_structure": "a calculated one from the Open Quantum Materials Database"}, "ground_state": {"method": "r²SCAN", "program": "dft", "energy_above_hull_meV_per_atom": 6, "magnetic_order": "none"}, "notes_on_the_results": {"notes": ["The plasma frequency is 5.78 eV along c, 3.47 along b and 0.96 along a, with a root mean square of 3.93. On their own k-mesh, these sums have 0.14 states per eV and atom at the Fermi level.", "The resistivity times λ is 15.7 × 10⁻¹⁶ Ω m² along c, 32.1 along b and 360 along a, with a harmonic mean of 30.8."]}, "run_times": {"this_property": ["r²SCAN single point with band energies (6 atoms, 448 k-points, bands at 120 k-points): 14 s on 4 vCPUs (Intel Xeon).", "r²SCAN single point with band energies, 9 runs (6 atoms, 448 k-points): from 6 s (bands at 308 k-points) to 15 s (bands at 2,772 k-points) on 16 vCPUs (Intel Xeon), summing to 87 s.", "BoltzTraP2, band interpolation and Boltzmann transport, 4 runs (6 atoms, 3 bands): from 7 s (120 irreducible k-points) to 33 s (2,108 irreducible k-points) on 4 vCPUs (AMD EPYC), summing to 57 s.", "BoltzTraP2, band interpolation and Boltzmann transport (6 atoms, 3 bands, 5,544 irreducible k-points): 94 s on 32 vCPUs (Intel Xeon).", "Together these used 78 vCPU-minutes."]}}